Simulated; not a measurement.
{"subject": "A substitution in water: the Si–O bond of C[Si]1(C)O[Si](C)(C)[O:2][Si:1](C)(C)O1, attacked in water by water, with 3 further water molecules", "context": "The etchant is met in rinses and every aqueous bath. Clusters and etchants are crossed systematically, so this needn't be a workable etch, and one step's rate isn't a film's etch rate.", "cluster_smiles": "C[Si]1(C)O[Si](C)(C)[O:2][Si:1](C)(C)O1", "etchant_smiles": "[OH2:3]", "numbered_atoms": "1 is the centre, 2 leaves it, and 3 or an atom like it attacks. Protons on N, O, S and halogens are free to move, so the names are of the starting forms.", "total_charge": 0, "method": {"search": "A learned potential (OrbMol-v2), with a correction for the solvent that we fitted to DFT, searched at random for the complexes, intermediates and saddles, with protons passing directly or by way of the other molecules. It kept only paths on which the named etchant breaks the named bond, though a water may bind the centre too, and which leave the cluster's other bonds whole. So an attack by another of the molecules, on another bond or on a capping group may be faster. Most of that search ran on a quicker network that we taught to copy the potential, which then refined the lowest. All structures are closed shells, so no path by way of radicals, or of the solid's own electrons and holes, was searched.", "structures_and_vibrations": "B3LYP-D4 in PySCF, in a C-PCM continuum of water with SMD's radii (but at least 2 Å for metals), then converged the lowest candidates, followed each saddle downhill to both its ends by relaxations in short steps, and gave the vibrations, by differences of its forces. Its basis is def2-SVP on H to F, and def2-TZVP on heavier atoms without the main groups' f functions, with diffuse functions on N, chalcogens and halogens. Every structure, vibration and energy here is from DFT or beyond. ", "energies": "Final energies are single points by PySCF, in the def2-TZVPD basis with density fitting, in SMD's continuum of water at 25 °C, with SMD18's radii for Br and I and at least 2 Å for each metal. Elements past Kr have def2's scalar-relativistic core potentials, and there is no other relativity, no spin–orbit coupling and no counterpoise correction. The second continuum is C-PCM, with 1.2 times the van der Waals radii (1.32 Å for H, and at least 2.4 Å for metals) and no surface tensions. The values in a vacuum are on the same structures. There most ions with two or more negative charges don't bind their last electrons, which only the basis holds in. CCSD(T) is a composite estimate of its basis limit in a vacuum, with ωB97M-V's solvation energy added: Hartree–Fock in quadruple zeta, MP2's correlation extrapolated from triple and quadruple zeta (both by PySCF), and Psi4's DLPNO-CCSD(T) less its local MP2 in triple zeta, with its normal cut-offs, but for a tight one on pairs and looser ones on triples. The bases are jun-cc-pV(n+d)Z for H, B to F and Al to Cl, cc-pwCVnZ for the d block, and aug-cc-pwCVnZ less its highest diffuse shell for the heavier p block, with core potentials from Cu on. The d block's outer cores and the heavier p block's d shells are correlated, and other cores are frozen. On 14 small reactions of ours, the local approximation was 0.014 eV (0.6% of their mean size) from canonical CCSD(T) on average, and at most 0.04 eV (3%), and bound every complex a little too weakly.", "charges_and_bond_orders": "Charges, Wiberg's bond orders (both in intrinsic atomic orbitals) and frontier levels are ωB97M-V's in SMD. Atoms are numbered by their lines in that point's own structure, and angles are in degrees.", "free_energies": "A free energy adds to each method's energy the zero-point and thermal terms of a rigid rotor and harmonic oscillator, with Grimme's free-rotor entropy for soft modes, at 1 mol/L. Each state is the lowest arrangement that was found for it, with no symmetry number or entropy of conformers, so values are for one bond. Changes of conformer and of hydrogen bonds, the moves of protons away from an intermediate's centre or within the reactants' and products' complexes, and a metal's uptake of water are all taken to be fast.", "barriers_and_rates": "The barrier is the largest rise in free energy along the path, from the separate reactants, their complex, or any intermediate that is reached before that rise's top. B3LYP-D4, with estimated thermal terms, judges which minima off the path are so reached. But where such a minimum seemed deep enough to raise the barrier, and its way in lay within about 30 kJ/mol of that top, ωB97M-V at 25 °C settles it for all methods. Every method's barrier is along the path that is lowest by ωB97M-V, which needn't be its own lowest. Rates are Eyring's, with no tunnelling or recrossing. The continuum is that of pure water at 25 °C at every temperature, which is a rough stand-in for a hot or concentrated bath, and its own entropy is counted in the energy. Bringing molecules together costs a gas's entropy here, so a barrier from the separate reactants probably grows too fast with temperature, by roughly 15 kJ/mol in 100 K, and these rates give no reliable activation energy."}, "known_errors": "These calculations missed their check against measurements, in every method. On 31 measured rates of molecules in water, ωB97M-V's barriers are 13 kJ/mol (17%) off on average, which is over a hundredfold in rate. It orders 49 of 53 clearly different pairs of molecules' rates rightly, but its differences are about as far off as the measured ones are large. Against 19 etch rates of Si, Ge and their compounds, each taken as one site's barrier, it's 27 kJ/mol (30%) off, and orders only 16 of 21 clear pairs rightly, so it doesn't predict selectivities. Its 22 activation energies are 30 kJ/mol (51%) too low on average. No molecule tested an oxidation, fluoride's attack on Si, or any bond of Si or Ge but Si–O, and nothing tested HfO₂, ZrO₂, a low-k film or any III–V compound but AlN. For Si–O bonds, ωB97M-V's barriers are 13 kJ/mol (19%) too high on average for four methylsiloxanes with H₃O⁺ and OH⁻, but 30 (30%) too low against six etch rates of silica. In our own tests, three new searches in place of the one, with an earlier and less thorough way of following them up, moved 102 barriers by 4 kJ/mol (6%) on average, 13 of them by over 10, and by at most 26. Converging and vibrating the structures again in a triple-zeta basis on every atom moved 21 smaller cases' barriers by 1.2 kJ/mol (1.4%) on average, and by at most 4. The forces leave out the grid's response. Adding it, on a finer grid, moved 34 structures' free energies by 0.3 kJ/mol on average (0.4% of a typical barrier), and by at most 3.", "separate_reactants": {"about": "The zero of every level is the cluster alone at 1 mol/L, and the etchant together with its waters at 13.8 mol/L, which is pure water's 55.3 shared among such clusters, each in the continuum.", "cluster": {"centre": "Si9", "centre's_charge": 1.73, "centre's_neighbours": [{"atoms": "Si9–O8", "group": "O(Si), which leaves", "length_ang": 1.658, "bond_order": 0.72, "charge": -1.01, "hydrogen_bonds_accepted": 0}, {"atoms": "Si9–C10", "group": "CH₃", "length_ang": 1.852, "bond_order": 0.81, "charge": -0.93, "angle_from_the_leaving_atom": 109}, {"atoms": "Si9–C11", "group": "CH₃", "length_ang": 1.852, "bond_order": 0.81, "charge": -0.93, "angle_from_the_leaving_atom": 109}, {"atoms": "Si9–O12", "group": "O(Si)", "length_ang": 1.658, "bond_order": 0.72, "charge": -1.01, "hydrogen_bonds_accepted": 0, "angle_from_the_leaving_atom": 106}], "highest_filled_eV": -9.817, "lowest_empty_eV": 0.895}, "etchant_with_its_waters": {"molecules": "4 H₂O", "highest_filled_eV": -11.552}}, "mechanism": "direct: no adduct of the new group was found to lie on the path", "lowest_path_found": [{"point": "the reactants' complex", "molecules": "Si₃C₆H₁₈O₃ + 4 H₂O", "free_energy_at_25_C_kJ_per_mol": {"ωB97M-V": 23.0, "PBE0-D3(BJ)": 21.5, "r²SCAN-D4": 23.1, "LC-ωPBE-D3(BJ)": 20.9, "ωB97M-V in C-PCM": 35.4}, "energy_without_thermal_terms_by_ωB97M-V_kJ_per_mol": -29.5, "centre": "Si9", "centre's_charge": 1.7, "centre's_neighbours": [{"atoms": "Si9–O8", "group": "O(Si), which leaves", "length_ang": 1.67, "bond_order": 0.7, "charge": -0.99, "hydrogen_bonds_accepted": 1}, {"atoms": "Si9–C10", "group": "CH₃", "length_ang": 1.852, "bond_order": 0.81, "charge": -0.92, "angle_from_the_leaving_atom": 109}, {"atoms": "Si9–C11", "group": "CH₃", "length_ang": 1.845, "bond_order": 0.84, "charge": -0.91, "angle_from_the_leaving_atom": 109}, {"atoms": "Si9–O12", "group": "O(Si)", "length_ang": 1.665, "bond_order": 0.71, "charge": -0.99, "hydrogen_bonds_accepted": 1, "angle_from_the_leaving_atom": 105}], "imaginary_modes_counted_as_real_per_cm": ["47i"]}, {"point": "saddle 1", "what": "Between the two ends of its descents, Si9–O15 forms, Si9–O8 breaks, H35 moves from O13 to O14, H38 moves from O14 to O8, H40 moves from O15 to O16 and H42 moves from O16 to O13.", "unstable_mode_per_cm": "518i", "that_mode_mostly_changes": ["O14–H35", "O13–H35"], "free_energy_at_25_C_kJ_per_mol": {"ωB97M-V": 142.4, "PBE0-D3(BJ)": 140.0, "r²SCAN-D4": 129.1, "LC-ωPBE-D3(BJ)": 140.8, "ωB97M-V in C-PCM": 156.0}, "energy_without_thermal_terms_by_ωB97M-V_kJ_per_mol": 89.2, "centre": "Si9", "centre's_charge": 1.63, "centre's_neighbours": [{"atoms": "Si9–O8", "group": "O(Si), which leaves", "length_ang": 1.956, "bond_order": 0.4, "charge": -0.99, "hydrogen_bonds_accepted": 1}, {"atoms": "Si9–C10", "group": "CH₃", "length_ang": 1.89, "bond_order": 0.8, "charge": -0.89, "angle_from_the_leaving_atom": 88}, {"atoms": "Si9–C11", "group": "CH₃", "length_ang": 1.879, "bond_order": 0.79, "charge": -0.9, "angle_from_the_leaving_atom": 93}, {"atoms": "Si9–O12", "group": "O(Si)", "length_ang": 1.689, "bond_order": 0.68, "charge": -0.99, "hydrogen_bonds_accepted": 0, "angle_from_the_leaving_atom": 87}, {"atoms": "Si9–O15", "group": "OH", "length_ang": 1.838, "bond_order": 0.49, "charge": -0.91, "hydrogen_bonds_accepted": 1, "angle_from_the_leaving_atom": 170}], "other_changing_bonds": [{"atoms": "O8–H38", "length_ang": 1.534, "bond_order": 0.19}, {"atoms": "O13–H35", "length_ang": 1.169, "bond_order": 0.46}, {"atoms": "O13–H42", "length_ang": 1.03, "bond_order": 0.65}, {"atoms": "O14–H35", "length_ang": 1.254, "bond_order": 0.38}, {"atoms": "O14–H38", "length_ang": 1.035, "bond_order": 0.65}, {"atoms": "O16–H42", "length_ang": 1.543, "bond_order": 0.19}]}, {"point": "the products' complex", "molecules": "Si₃C₆H₂₀O₄ + 3 H₂O", "free_energy_at_25_C_kJ_per_mol": {"ωB97M-V": 20.2, "PBE0-D3(BJ)": 17.2, "r²SCAN-D4": 15.1, "LC-ωPBE-D3(BJ)": 20.5, "ωB97M-V in C-PCM": 25.5}, "energy_without_thermal_terms_by_ωB97M-V_kJ_per_mol": -36.9, "centre": "Si9", "centre's_charge": 1.71, "centre's_neighbours": [{"atoms": "Si9–O8", "group": "OH(Si), which leaves", "length_ang": 3.808, "bond_order": 0, "charge": -0.89, "hydrogen_bonds_accepted": 1}, {"atoms": "Si9–C10", "group": "CH₃", "length_ang": 1.855, "bond_order": 0.81, "charge": -0.92}, {"atoms": "Si9–C11", "group": "CH₃", "length_ang": 1.851, "bond_order": 0.82, "charge": -0.92}, {"atoms": "Si9–O12", "group": "O(Si)", "length_ang": 1.652, "bond_order": 0.72, "charge": -1.0, "hydrogen_bonds_accepted": 0}, {"atoms": "Si9–O14", "group": "OH", "length_ang": 1.667, "bond_order": 0.74, "charge": -0.89, "hydrogen_bonds_accepted": 1}]}], "barrier": {"at_25_C_kJ_per_mol": {"ωB97M-V": 142.4, "PBE0-D3(BJ)": 140.0, "r²SCAN-D4": 129.1, "LC-ωPBE-D3(BJ)": 140.8, "ωB97M-V in C-PCM": 156.0}, "range_over_the_methods_kJ_per_mol": 26.9, "that_range_as_percent_of_ωB97M-V's_barrier": 19, "by_ωB97M-V_it_runs": "from the separate reactants to saddle 1", "its_parts_by_ωB97M-V_kJ_per_mol": {"energy_in_a_vacuum": 114.8, "the_continuum": -25.6, "zero_point_energy": -0.7, "thermal_enthalpy": -5.1, "minus_T_times_entropy": 58.9}, "the_same_rise_by_the_structures'_B3LYP-D4_kJ_per_mol": 150.4}, "rates": [{"celsius": 25, "barrier_by_ωB97M-V_kJ_per_mol": 142.4, "log10_of_the_rate_per_second_in_pure_water": {"ωB97M-V": -12.2, "PBE0-D3(BJ)": -11.7, "r²SCAN-D4": -9.8, "LC-ωPBE-D3(BJ)": -11.9, "ωB97M-V in C-PCM": -14.5}}, {"celsius": 80, "barrier_by_ωB97M-V_kJ_per_mol": 153.6, "log10_of_the_rate_per_second_in_pure_water": {"ωB97M-V": -9.8, "PBE0-D3(BJ)": -9.5, "r²SCAN-D4": -7.9, "LC-ωPBE-D3(BJ)": -9.6, "ωB97M-V in C-PCM": -11.9}}, {"celsius": 160, "barrier_by_ωB97M-V_kJ_per_mol": 169.9, "log10_of_the_rate_per_second_in_pure_water": {"ωB97M-V": -7.5, "PBE0-D3(BJ)": -7.2, "r²SCAN-D4": -5.9, "LC-ωPBE-D3(BJ)": -7.3, "ωB97M-V in C-PCM": -9.2}}], "another_path": {"mechanism": "associative: the centre takes a new group, and the bond breaks afterwards", "points": ["the reactants' complex", {"point": "saddle 2", "what": "Between the two ends of its descents, Si9–O14 forms, H37 moves from O14 to O16 and H41 moves from O16 to O13.", "unstable_mode_per_cm": "487i", "that_mode_mostly_changes": ["O16–H41", "O13–H41", "O14–H37"], "free_energy_at_25_C_kJ_per_mol": {"ωB97M-V": 138.8, "PBE0-D3(BJ)": 132.4, "r²SCAN-D4": 125.2, "LC-ωPBE-D3(BJ)": 136.0, "ωB97M-V in C-PCM": 152.3}, "energy_without_thermal_terms_by_ωB97M-V_kJ_per_mol": 88.4, "note": "By ωB97M-V, with the thermal terms, it lies under a neighbouring minimum, and so is no barrier from that side.", "centre": "Si9", "centre's_charge": 1.64, "centre's_neighbours": [{"atoms": "Si9–O8", "group": "O(Si), which leaves", "length_ang": 1.8, "bond_order": 0.52, "charge": -1.04, "hydrogen_bonds_accepted": 0}, {"atoms": "Si9–C10", "group": "CH₃", "length_ang": 1.888, "bond_order": 0.8, "charge": -0.89, "angle_from_the_leaving_atom": 93}, {"atoms": "Si9–C11", "group": "CH₃", "length_ang": 1.887, "bond_order": 0.8, "charge": -0.88, "angle_from_the_leaving_atom": 91}, {"atoms": "Si9–O12", "group": "O(Si)", "length_ang": 1.732, "bond_order": 0.62, "charge": -0.97, "hydrogen_bonds_accepted": 1, "angle_from_the_leaving_atom": 92}, {"atoms": "Si9–O14", "group": "OH", "length_ang": 1.918, "bond_order": 0.43, "charge": -0.87, "hydrogen_bonds_accepted": 1, "angle_from_the_leaving_atom": 179}], "other_changing_bonds": [{"atoms": "O13–H41", "length_ang": 1.136, "bond_order": 0.49}, {"atoms": "O14–H37", "length_ang": 1.405, "bond_order": 0.27}, {"atoms": "O16–H37", "length_ang": 1.077, "bond_order": 0.58}, {"atoms": "O16–H41", "length_ang": 1.297, "bond_order": 0.35}]}, {"point": "intermediate 1", "what": "an adduct", "molecules": "Si₃C₆H₁₉O₄⁻ + H₃O⁺ + 2 H₂O", "free_energy_at_25_C_kJ_per_mol": {"ωB97M-V": 139.6, "PBE0-D3(BJ)": 136.1, "r²SCAN-D4": 129.9, "LC-ωPBE-D3(BJ)": 138.1, "ωB97M-V in C-PCM": 154.3}, "energy_without_thermal_terms_by_ωB97M-V_kJ_per_mol": 84.9, "centre": "Si9", "centre's_charge": 1.65, "centre's_neighbours": [{"atoms": "Si9–O8", "group": "O(Si), which leaves", "length_ang": 1.747, "bond_order": 0.6, "charge": -0.96, "hydrogen_bonds_accepted": 1}, {"atoms": "Si9–C10", "group": "CH₃", "length_ang": 1.889, "bond_order": 0.79, "charge": -0.89, "angle_from_the_leaving_atom": 118}, {"atoms": "Si9–C11", "group": "CH₃", "length_ang": 1.888, "bond_order": 0.79, "charge": -0.89, "angle_from_the_leaving_atom": 117}, {"atoms": "Si9–O12", "group": "O(Si)", "length_ang": 1.811, "bond_order": 0.51, "charge": -1.04, "hydrogen_bonds_accepted": 0, "angle_from_the_leaving_atom": 91}, {"atoms": "Si9–O16", "group": "OH", "length_ang": 1.876, "bond_order": 0.47, "charge": -0.9, "hydrogen_bonds_accepted": 1, "angle_from_the_leaving_atom": 87}], "imaginary_modes_counted_as_real_per_cm": ["10i"]}, {"point": "saddle 3", "what": "Between the two ends of its descents, Si9–O8 breaks, H35 moves from O13 to O14 and H38 moves from O14 to O8.", "unstable_mode_per_cm": "710i", "that_mode_mostly_changes": ["O14–H35", "O13–H35"], "free_energy_at_25_C_kJ_per_mol": {"ωB97M-V": 149.3, "PBE0-D3(BJ)": 145.8, "r²SCAN-D4": 136.4, "LC-ωPBE-D3(BJ)": 147.7, "ωB97M-V in C-PCM": 159.5}, "energy_without_thermal_terms_by_ωB97M-V_kJ_per_mol": 91.3, "centre": "Si9", "centre's_charge": 1.62, "centre's_neighbours": [{"atoms": "Si9–O8", "group": "O(Si), which leaves", "length_ang": 1.964, "bond_order": 0.4, "charge": -0.99, "hydrogen_bonds_accepted": 1}, {"atoms": "Si9–C10", "group": "CH₃", "length_ang": 1.877, "bond_order": 0.81, "charge": -0.89, "angle_from_the_leaving_atom": 94}, {"atoms": "Si9–C11", "group": "CH₃", "length_ang": 1.889, "bond_order": 0.81, "charge": -0.88, "angle_from_the_leaving_atom": 87}, {"atoms": "Si9–O12", "group": "O(Si)", "length_ang": 1.735, "bond_order": 0.63, "charge": -0.97, "hydrogen_bonds_accepted": 1, "angle_from_the_leaving_atom": 85}, {"atoms": "Si9–O15", "group": "OH", "length_ang": 1.809, "bond_order": 0.54, "charge": -0.91, "hydrogen_bonds_accepted": 1, "angle_from_the_leaving_atom": 167}], "other_changing_bonds": [{"atoms": "O8–H38", "length_ang": 1.522, "bond_order": 0.2}, {"atoms": "O13–H35", "length_ang": 1.213, "bond_order": 0.42}, {"atoms": "O14–H35", "length_ang": 1.214, "bond_order": 0.42}, {"atoms": "O14–H38", "length_ang": 1.043, "bond_order": 0.64}]}, "the products' complex"], "barrier_at_25_C_kJ_per_mol": {"ωB97M-V": 149.3, "PBE0-D3(BJ)": 145.8, "r²SCAN-D4": 136.4, "LC-ωPBE-D3(BJ)": 147.7, "ωB97M-V in C-PCM": 159.5}}, "net_reaction": {"about": "That bond's reaction with the neutral reagent, between separate molecules in the continuum with no explicit water, each at 1 mol/L but for water, which is pure. Against eight measured equilibria, ωB97M-V's net reactions are 28 kJ/mol (109%) too favourable for the four in which HF replaces a borate's OH, and 6 (47%) off on average for the rest.", "smiles": "C[Si]1(C)O[Si](C)(C)O[Si](C)(C)O1 + O >> C[Si](C)(O)O[Si](C)(C)O[Si](C)(C)O", "free_energy_at_25_C_kJ_per_mol": {"ωB97M-V": 18.1, "PBE0-D3(BJ)": 16.5, "r²SCAN-D4": 14.7, "LC-ωPBE-D3(BJ)": 20.0, "CCSD(T)": 21.1, "ωB97M-V in C-PCM": 18.9}, "energy_without_thermal_terms_by_ωB97M-V_kJ_per_mol": -13.9}, "other_saddles_or_held_points": {"about": "These are the structures' own B3LYP-D4 energies, with no thermal terms, above the reactants' complex. None is on the paths above.", "list": [{"between": ["the reactants' complex", "an adduct"], "is_a_saddle": true, "energy_kJ_per_mol": 130.4, "changing_bonds_ang": ["O–H 1.18", "Si–O 1.89", "O–H 1.25"]}, {"between": ["the products' complex", "an adduct"], "is_a_saddle": true, "energy_kJ_per_mol": 133.7, "changing_bonds_ang": ["O–Si 1.98"]}]}, "starts_in_the_search": 9557, "series": ["C[Si]1(C)O[Si](C)(C)[O:2][Si:1](C)(C)O1 with each etchant"], "structures_ang": {"the separate cluster": ["C -2.443 0.864 -1.904", "Si -1.015 -0.213 -1.424", "C -0.718 -1.600 -2.616", "O 0.356 0.711 -1.304", "Si 1.426 1.032 -0.079", "C 1.450 2.853 0.254", "C 3.090 0.353 -0.527", "O 0.846 0.234 1.253", "Si -0.447 -0.768 1.522", "C -1.533 -0.030 2.829", "C 0.168 -2.460 1.957", "O -1.278 -0.835 0.089", "H -3.375 0.276 -1.952", "H -2.584 1.676 -1.173", "H -2.274 1.316 -2.895", "H 0.139 -2.213 -2.293", "H -0.503 -1.209 -3.624", "H -1.604 -2.253 -2.684", "H 0.443 3.216 0.518", "H 2.131 3.088 1.088", "H 1.795 3.407 -0.634", "H 3.029 -0.730 -0.720", "H 3.480 0.844 -1.434", "H 3.813 0.519 0.289", "H -2.419 -0.661 3.003", "H -0.986 0.060 3.782", "H -1.876 0.974 2.531", "H 0.757 -2.434 2.888", "H 0.808 -2.859 1.154", "H -0.675 -3.156 2.104"], "the reactants' complex": ["C 3.016 0.502 1.993", "Si 1.502 -0.331 1.331", "C 1.487 -2.159 1.605", "O 0.158 0.357 2.009", "Si -1.153 1.190 1.437", "C -2.709 0.289 1.867", "C -1.105 2.925 2.077", "O -0.971 1.202 -0.225", "Si 0.430 1.072 -1.126", "C 1.287 2.713 -1.152", "C 0.024 0.412 -2.801", "O 1.375 -0.025 -0.305", "O -1.846 -2.431 -0.742", "O -3.080 -0.088 -1.547", "O -0.021 -3.409 -2.532", "O 2.390 -2.131 -1.946", "H 3.923 0.096 1.516", "H 3.104 0.348 3.081", "H 2.979 1.586 1.799", "H 2.365 -2.631 1.136", "H 0.581 -2.616 1.178", "H 1.514 -2.384 2.684", "H -2.841 0.265 2.962", "H -3.588 0.789 1.429", "H -2.680 -0.748 1.499", "H -0.164 3.421 1.788", "H -1.944 3.514 1.672", "H -1.178 2.936 3.177", "H 0.658 3.475 -1.640", "H 1.506 3.053 -0.127", "H 2.239 2.647 -1.703", "H -0.660 1.098 -3.327", "H -0.454 -0.577 -2.737", "H 0.942 0.316 -3.403", "H -2.321 -1.618 -1.041", "H -1.404 -2.168 0.079", "H -2.419 0.481 -1.096", "H -3.905 0.054 -1.058", "H 0.000 -4.365 -2.377", "H -0.686 -3.060 -1.886", "H 2.092 -1.389 -1.384", "H 1.558 -2.610 -2.162"], "saddle 1": ["C -0.527 -2.110 2.748", "Si 0.327 -0.820 1.720", "C 2.160 -0.779 2.026", "O -0.328 0.658 2.101", "Si -0.706 1.891 1.040", "C -2.429 2.476 1.434", "C 0.512 3.279 1.288", "O -0.550 1.266 -0.467", "Si -0.973 -0.540 -1.088", "C -0.441 -0.013 -2.823", "C -2.799 -0.356 -0.680", "O 0.060 -1.094 0.129", "O 2.942 -0.819 -1.455", "O 1.909 1.356 -1.198", "O -1.068 -2.302 -1.604", "O 1.479 -2.880 -1.921", "H -0.384 -1.917 3.824", "H -0.127 -3.114 2.527", "H -1.609 -2.119 2.541", "H 2.380 -0.621 3.095", "H 2.628 0.038 1.455", "H 2.631 -1.727 1.718", "H -2.756 3.241 0.710", "H -2.451 2.932 2.438", "H -3.156 1.651 1.415", "H 1.549 2.929 1.165", "H 0.338 4.092 0.563", "H 0.413 3.703 2.301", "H 0.569 -0.384 -3.057", "H -0.451 1.075 -2.976", "H -1.121 -0.472 -3.561", "H -2.975 -0.571 0.388", "H -3.412 -1.063 -1.261", "H -3.162 0.663 -0.874", "H 2.398 0.209 -1.336", "H 3.403 -1.014 -0.622", "H 1.965 1.828 -2.044", "H 0.912 1.353 -0.923", "H -1.565 -2.419 -2.426", "H 0.485 -2.706 -1.834", "H 1.613 -3.185 -2.831", "H 2.316 -1.615 -1.642"], "the products' complex": ["C -2.419 -1.175 1.143", "Si -1.617 -0.626 -0.435", "C -2.567 -1.125 -1.945", "O -0.091 -1.289 -0.489", "Si 1.335 -0.989 -1.295", "C 2.252 -2.583 -1.493", "C 0.985 -0.132 -2.903", "O 2.256 -0.016 -0.304", "Si -0.710 2.301 0.274", "C -1.859 3.000 1.552", "C -0.210 3.501 -1.044", "O -1.447 1.012 -0.450", "O 0.372 0.362 3.260", "O 0.695 1.777 1.003", "O 0.748 -2.126 2.185", "O 3.404 -1.390 1.797", "H -3.451 -0.790 1.194", "H -1.870 -0.800 2.019", "H -2.460 -2.275 1.204", "H -2.064 -0.778 -2.861", "H -3.582 -0.697 -1.923", "H -2.660 -2.222 -1.997", "H 2.369 -3.094 -0.525", "H 3.255 -2.406 -1.914", "H 1.708 -3.256 -2.176", "H 0.355 -0.760 -3.553", "H 0.466 0.826 -2.742", "H 1.928 0.075 -3.434", "H -1.408 3.868 2.059", "H -2.804 3.325 1.087", "H -2.099 2.241 2.315", "H 0.268 4.391 -0.605", "H 0.502 3.034 -1.743", "H -1.089 3.831 -1.621", "H 0.440 -0.570 2.929", "H -0.541 0.455 3.569", "H 1.761 0.711 0.155", "H 0.587 1.283 1.864", "H 0.412 -1.959 1.283", "H 1.724 -2.016 2.104", "H 4.020 -2.049 1.444", "H 3.106 -0.872 1.012"], "saddle 2": ["C 1.151 3.086 -0.016", "Si 1.407 1.306 0.434", "C 3.200 0.829 0.483", "O 0.711 1.017 1.908", "Si -0.083 -0.406 2.300", "C -1.885 0.004 2.530", "C 0.659 -1.066 3.873", "O 0.172 -1.430 1.068", "Si 0.321 -1.343 -0.723", "C 1.830 -2.477 -0.756", "C -1.463 -1.913 -0.949", "O 0.605 0.365 -0.678", "O -1.169 1.687 -2.100", "O 0.452 -1.219 -2.633", "O -3.372 1.647 -0.651", "O -1.254 0.061 -3.892", "H 1.668 3.737 0.708", "H 0.081 3.349 -0.010", "H 1.556 3.302 -1.018", "H 3.318 -0.229 0.767", "H 3.746 1.443 1.218", "H 3.673 0.974 -0.503", "H -2.027 0.729 3.350", "H -2.304 0.443 1.610", "H -2.468 -0.900 2.772", "H 0.547 -0.341 4.696", "H 1.734 -1.274 3.744", "H 0.164 -2.003 4.179", "H 2.651 -2.022 -1.335", "H 1.570 -3.417 -1.273", "H 2.207 -2.728 0.245", "H -1.642 -2.815 -0.341", "H -1.757 -2.125 -1.986", "H -2.136 -1.134 -0.551", "H -0.466 1.225 -1.539", "H -2.009 1.685 -1.547", "H -0.528 -0.557 -3.391", "H 1.310 -0.870 -2.914", "H -3.239 2.114 0.189", "H -3.537 0.726 -0.391", "H -1.308 0.977 -2.975", "H -2.086 -0.437 -3.902"], "intermediate 1": ["C 3.720 -1.316 -0.775", "Si 1.958 -1.170 -0.193", "C 1.500 -2.596 0.914", "O 0.955 -1.227 -1.538", "Si -0.077 0.012 -1.910", "C 0.810 1.320 -2.884", "C -1.536 -0.685 -2.817", "O -0.618 0.659 -0.471", "Si 0.275 1.335 0.869", "C 0.070 0.525 2.564", "C 1.252 2.916 0.536", "O 1.695 0.278 0.486", "O -2.923 -0.237 0.189", "O -2.282 -2.715 0.641", "O -3.349 1.242 2.173", "O -1.247 2.364 1.247", "H 3.975 -0.492 -1.461", "H 3.882 -2.268 -1.307", "H 4.419 -1.282 0.077", "H 0.454 -2.514 1.247", "H 1.621 -3.560 0.390", "H 2.141 -2.616 1.811", "H 0.135 2.161 -3.116", "H 1.670 1.715 -2.322", "H 1.182 0.908 -3.837", "H -1.213 -1.103 -3.784", "H -2.288 0.095 -3.017", "H -2.018 -1.491 -2.240", "H -0.425 -0.452 2.423", "H 1.049 0.317 3.022", "H -0.538 1.108 3.271", "H 1.324 3.507 1.465", "H 2.270 2.735 0.161", "H 0.721 3.550 -0.194", "H -2.021 0.173 -0.098", "H -2.717 -1.205 0.413", "H -1.526 -2.899 0.059", "H -1.934 -2.845 1.538", "H -3.146 0.834 3.029", "H -3.190 0.274 1.060", "H -1.531 2.895 0.489", "H -2.498 1.749 1.892"], "saddle 3": ["C -0.747 -2.010 2.696", "Si 0.289 -0.752 1.811", "C 2.056 -0.750 2.377", "O -0.380 0.746 2.037", "Si -0.604 1.949 0.899", "C -2.276 2.710 1.185", "C 0.736 3.223 1.126", "O -0.465 1.233 -0.570", "Si -0.869 -0.628 -1.051", "C -2.635 -0.539 -0.421", "C -0.583 -0.111 -2.845", "O 0.281 -1.042 0.180", "O 2.563 -0.820 -1.138", "O 1.895 1.469 -1.532", "O -0.832 -2.356 -1.584", "O 1.576 -2.661 -2.804", "H -0.778 -1.801 3.778", "H -0.331 -3.022 2.557", "H -1.780 -2.007 2.314", "H 2.115 -0.551 3.460", "H 2.633 0.029 1.854", "H 2.536 -1.724 2.184", "H -2.465 3.509 0.450", "H -2.325 3.160 2.191", "H -3.084 1.968 1.100", "H 1.736 2.764 1.072", "H 0.676 4.007 0.353", "H 0.638 3.710 2.111", "H -3.159 0.311 -0.888", "H -2.676 -0.381 0.668", "H -3.195 -1.458 -0.648", "H -0.904 0.924 -3.025", "H -1.141 -0.780 -3.518", "H 0.478 -0.185 -3.130", "H 2.291 0.327 -1.424", "H 1.828 -1.016 -0.488", "H 1.849 1.708 -2.472", "H 0.916 1.452 -1.172", "H -0.823 -2.967 -0.833", "H 1.931 -3.540 -2.603", "H 0.671 -2.638 -2.378", "H 2.358 -1.459 -1.883"]}, "run_times": ["search by a learned potential (OrbMol-v2) plus a model of solvation (42 atoms): 1,611 s on 32 vCPUs (AMD EPYC).", "convergence of saddles, with the descents to their ends, by B3LYP-D4 in C-PCM water, in PySCF, 5 runs (42 atoms): 1,033 to 1,747 s each on 16 vCPUs (AMD EPYC).", "relaxation of the lowest candidates by B3LYP-D4 in C-PCM water, in PySCF, 5 runs (33 to 42 atoms): 142 to 1,180 s each on 16 vCPUs (AMD EPYC).", "vibrations by B3LYP-D4 in C-PCM water, in PySCF, 14 runs (30 to 42 atoms): 547 to 1,228 s each on 32 vCPUs (AMD EPYC, Intel Xeon).", "search by a learned potential (OrbMol-v2) plus a model of solvation, 3 runs (12 to 33 atoms): 259 to 448 s each on 16 vCPUs (AMD EPYC, Intel Xeon).", "relaxation of the lowest candidates by B3LYP-D4 in C-PCM water, in PySCF (30 atoms): 326 s on 8 vCPUs (AMD EPYC).", "relaxation of the lowest candidates by B3LYP-D4 in C-PCM water, in PySCF, 2 runs (3 to 12 atoms): 17 to 133 s each on 4 vCPUs (AMD EPYC).", "vibrations by B3LYP-D4 in C-PCM water, in PySCF, 2 runs (3 to 12 atoms): 7 to 235 s each on 4 vCPUs (AMD EPYC, Intel Xeon).", "search by a learned potential (OrbMol-v2) plus a model of solvation (3 atoms): 10 s on 4 vCPUs (AMD EPYC).", "def2-TZVPD single points in PySCF, in four functionals in SMD water, and in ωB97M-V also in C-PCM and a vacuum, 8 runs (30 to 42 atoms): 527 to 2,400 s each on 8 vCPUs (AMD EPYC, Intel Xeon).", "def2-TZVPD single points in PySCF, in four functionals in SMD water, and in ωB97M-V also in C-PCM and a vacuum, 2 runs (3 to 12 atoms): 18 to 81 s each on 4 vCPUs (AMD EPYC)."]}